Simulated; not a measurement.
{"formula": "CuZn(OH)3Cl", "space_group": "P2_1/m", "property": "relaxed structure and formation energy", "method": {"name": "r²SCAN+U+rVV10 (U = 3 eV on Cu)", "program": "dft", "known_error": "On oxides, oxysalts and halides of mono- and divalent Cu in our tests, each left out of the fit of its elements' energies, it missed measured formation enthalpies by 0.02 eV per atom on average. Its competing phases and elements may have used one too. Put on one zero, their energies agreed within 0.13 meV per atom in nine of ten, but about one magnetic run in fifty ended in another state."}, "notes": ["A learned potential took the relaxation's first steps, and DFT finished it. No distortion of lower symmetry was looked for, except any that an order of spins or orbitals brings, so the crystal may be unstable against one.", "The hull is built from a list of measured and predicted phases of these elements, in the same method. Most of those were relaxed by a learned potential and then loosely by DFT, which in a few left the potential's cell as it was.", "The energies of the metals with a U, and of O₂, F₂ and Cl₂, each have a shift that is fitted to measured formation enthalpies.", "The formation energy leaves out zero-point energy, which matters with so much hydrogen.", "A label such as O1 counts that element's sites, in the structure's order.", "Our list of phases has no other structure of this formula, so none was compared.", "Its gap is called direct or indirect in the zone of the magnetic cell, which is twice as large as the crystal's primitive cell and folds its bands.", "In our tests on ten oxides and oxychlorides of divalent Cu, the gap in r²SCAN with a U missed measured ones by 0.4 eV on average, and was from 1.0 too narrow to 0.4 too wide.", "r²SCAN+U+rVV10 can choose the wrong magnetic order, or give one to a crystal that really has none."], "caution": "Some of these results are doubtful; see the notes after them.", "values": {"formation_energy_eV_per_atom": -1.175, "energy_above_hull_meV_per_atom": 1, "band_gap_eV": 2.33, "gap_is_direct": false, "least_direct_gap_eV": 2.37, "density_g_per_cm3": 3.66, "volume_Å3_per_atom": 10.85, "magnetic_order": "antiferromagnetic", "kind_of_order_is_decided_in_this_method": true, "net_moment_μB_per_formula_unit": 0.0, "dimensions_of_bonding": 2, "is_polar": false, "nearest_neighbours_Å": {"O–H": 0.97, "Cu–O": 1.95, "Zn–O": 2.07, "H–Cl": 2.32}, "neighbours": {"Cu": "4 O (2 at 1.95 and 2 at 1.97 Å) and 2 Cl at 2.79 Å [CuO₄Cl₂ octahedron, uneven bonds, angles 84 to 96°]", "Zn": "5 O (2 at 2.07, 2 at 2.08 and 1 at 2.14 Å) and 1 Cl at 2.51 Å [ZnO₅Cl octahedron, angles 77 to 109°]", "O1": "1 H at 0.97 Å, 2 Cu at 1.97 Å and 1 Zn at 2.14 Å", "O2": "1 H at 0.97 Å, 1 Cu at 1.95 Å and 2 Zn at 2.07 and 2.08 Å", "H1 and H2": "1 O at 0.97 Å, facing 1 Cl at 2.32 to 2.40 Å (O–H···Cl 150 to 154°)", "Cl": "2 H at 2.32 Å (bonded to other atoms), 1 Zn at 2.51 Å and 2 Cu at 2.79 Å"}, "shortest_distances_of_other_pairs_Å": {"Cu–Zn": 3.11, "Cu–Cu": 3.17, "Zn–Zn": 3.18}, "lowest_mixture_of_other_formulas": [{"formula": "Cu3Zn(OH)6Cl2", "space_group": "R-3m", "share_of_atoms": 0.667, "formation_energy_eV_per_atom": -1.082, "structure_is_from": "the Materials Project"}, {"formula": "Zn2(OH)3Cl", "space_group": "Pnma", "share_of_atoms": 0.333, "formation_energy_eV_per_atom": -1.362, "structure_is_by_analogy": true}], "energy_above_that_mixture_meV_per_atom": 1}, "structure": {"cell": {"a": 5.466, "b": 6.338, "c": 5.64, "beta": 91.39}, "sites": [["Cu", "2a", 0, 0, 0], ["Zn", "2e", 0.4888, 0.25, 0.023], ["O", "2e", 0.1381, 0.25, 0.8446], ["O", "4f", 0.3218, 0.5165, 0.1568], ["H", "2e", 0.0994, 0.25, 0.6759], ["H", "4f", 0.3086, 0.5462, 0.3248], ["Cl", "2e", 0.8031, 0.25, 0.3544]], "relaxed_in": "r²SCAN+U+rVV10 (U = 3 eV on Cu)", "before_relaxation": {"source": "a calculated one from the Materials Project", "space_group": "P2_1/m", "cell": {"a": 5.585, "b": 6.502, "c": 6.016, "beta": 91.62}, "sites": [["Cu", "2a", 0, 0, 0], ["Zn", "2e", 0.4925, 0.25, 0.0257], ["O", "2e", 0.136, 0.25, 0.8595], ["O", "4f", 0.3202, 0.5166, 0.1443], ["H", "2e", 0.1082, 0.25, 0.6983], ["H", "4f", 0.3106, 0.5368, 0.3049], ["Cl", "2e", 0.7911, 0.25, 0.3439]]}}, "notes_on_the_results": {"notes": ["The lowest orders that were compared lie within 1 meV per magnetic atom of each other, so in this method the crystal would order only below about 10 K, if at all, unless other pairs of spins couple more strongly.", "The strongest bonds, judged by their lengths, form layers, and the shortest contact between those is H–Cl at 2.32 Å. Between atoms other than H it is O–Cl at 3.22 Å.", "The formation energy is relative to Cu's fitted energy, hcp Zn, O₂'s fitted energy, H₂ molecules and Cl₂'s fitted energy.", "Occupations of the d shells' natural orbitals, out of 1 for each spin, with U = 3 eV on Cu: Cu, majority 1.00 × 3, 0.99 × 2 and minority 1.00 × 3, 0.98, 0.32.", "The electrons with a U may settle in several states, and this is the lowest that a search found in this cell."]}, "run_times": {"relaxation_and_ground_state": ["r²SCAN+U+rVV10 single point, 5 runs (18 atoms, 48 k-points): from 8 s (light settings) to 15 s (spin-polarised) on 4 vCPUs (AMD EPYC), summing to 64 s.", "r²SCAN+U+rVV10 single point, 15 runs (spin-polarised, light settings): from 7 s to 16 s (both of those: 36 atoms, 24 k-points) on 16 vCPUs, summing to 2.6 min.", "r²SCAN+U+rVV10 search for the lowest filling of the orbitals, 2 runs (spin-polarised, light settings): 31 s (36 atoms, 8 k-points) and 42 s (18 atoms, 16 k-points) on 4 vCPUs (AMD EPYC).", "r²SCAN+U+rVV10 relaxation, 4 runs (spin-polarised): from 18 s (18 atoms, 48 k-points, 8 steps) to 44 s (36 atoms, 96 k-points, 2 steps) on 16 vCPUs, summing to 99 s.", "r²SCAN+U+rVV10 single point with band energies, 2 runs (36 atoms, 96 k-points, spin-polarised): 26 s (bands at 10 k-points) and 29 s (bands at 46 k-points) on 16 vCPUs (AMD EPYC).", "Together these used 93 vCPU-minutes."]}}